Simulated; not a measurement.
{"material": "amorphous SiO₂/largely crystalline HfO₂ with an oxide layer of 50% In and 50% Zr", "family": "dipole layers between amorphous silica and largely crystalline hafnia", "design": {"dopant": "Zr", "codopant": "In", "share": 50}, "added_cations_1e14_per_cm2": {"In": 3.63, "Zr": 3.63}, "method": "Learned potentials made this structure. NEP89 quenched the two films, and PET-MAD relaxed them, and then, with every mass set to 25 u, melted the middle of the stack at 5000 K, held it at 3200 K for 4.5 ps, cooled it to 1400 K in 9 ps and then to 100 K, and relaxed it. r²SCAN at 500 eV (PAW, Γ point, dipole correction) then relaxed it for up to 12 steps, towards 0.12 eV/Å. Atoms tagged 0 stayed where the potentials put them, and those tagged 2 moved as one body. The undoped stacks' and crystalline oxides' values were calculated beforehand in the DFT code, with the same PAW files. A threshold shift is the vacuum step of a blank, which is the same stack with a layer of HfO₂, less this stack's.", "check_against_measurements": "This method missed its check: for six elements, differences between mean shifts were 0.32 V off, where 0.25 was allowed and predicting no change gives 0.44. That supports a large change's direction, and not its size. The other quantities are unchecked. No measured shift was compared for In. No measured shift was compared for Zr.", "limits": "There is no silicon channel, gate metal or fixed charge, and the layer was put at the interface by hand. The potentials have no explicit long-range electrostatics. PET-MAD's energies favour large dipoles more than r²SCAN's do, so it probably exaggerates differences between layers. The slab's free faces can set its gap. The melt's height is fixed by an assumed volume for each oxide, which the added thickness mostly repeats.", "note": "This is one small glass. Its step scatters from glass to glass by 0.6 to 1.2 V, depending on the layer, so only the mean of many is a prediction. A state's shares are as the DFT code divides it among the atoms, and another division would give other shares.", "zero_of_the_shifts": "The blank only adds HfO₂ to HfO₂, which should shift nothing, yet its vacuum step lies 0.26 ± 0.05 V from that of the stack with no layer, for an unknown cause. So the zero of these shifts is unsure by about that much, and those from the blank were mostly more negative than the measured ones. This layer's mean shift is negative from the blank and positive from the stack with no layer, so the calculation doesn't show which way it moves a threshold.", "threshold_shift_of_all_cells_V": {"mean": -0.121, "standard_error": 0.066, "cells": 128, "mean_from_the_stack_with_no_layer": 0.144}, "r2SCAN": {"vacuum_step_hafnia_less_silica_eV": -2.164, "slab_gap_eV": 3.491, "highest_filled_state_shares": {"O": 0.93, "Si": 0.0, "Hf": 0.05, "In": 0.01, "Zr": 0.01}, "lowest_empty_state_shares": {"O": 0.57, "Si": 0.03, "Hf": 0.07, "In": 0.25, "Zr": 0.08}, "threshold_shift_V": 1.137, "largest_force_left_eV_per_angstrom": 0.102, "dopants": {"In": {"effective_coordination_number": 4.95, "oxygen_bond_angstrom": 2.126, "share_of_its_oxygens_on_Si": 0.47, "share_of_its_oxygens_on_Hf": 0.37}, "Zr": {"effective_coordination_number": 4.85, "oxygen_bond_angstrom": 2.055, "share_of_its_oxygens_on_Si": 0.4, "share_of_its_oxygens_on_Hf": 0.33}}, "Si_O_Si_bridges": 41, "oxygens_on_one_Si": 14, "O_O_bonds": 0}, "structure_from_the_learned_potentials": {"cell_angstrom": [10.5, 10.5, 29.0], "elements": "O Si O Si O O O O O O Si O Si O O O O Si O Si O O O Si O O Si O O O O Si Si Si O O Si O Si O O O O O O O Si Si Si O Si O Si Si O Si O O O O Si O Si Si O O O O O O Si O O Hf O O O O O O O Hf O O Hf O O Hf Hf Hf Hf O O O O O Hf O O O O O Hf O Hf Hf Hf O Hf O Hf Hf O O O Hf O Hf Hf O O O O Hf O O O O O O Hf O O Hf O O Hf O O Hf Hf O O O In O O O Zr O O O O Zr In In O O O O O Zr O In Zr O", "tags": "1000110001011011010110111001100111110001110011100010011110000100000001001121121222111222111222112121122121211221121121122122122221122211211222111111111111111111111111", "positions_angstrom": [[9.796, 0.744, 13.175], [8.499, 0.38, 6.528], [6.005, 5.307, 8.12], [9.253, 5.872, 7.063], [8.998, 2.752, 11.498], [7.013, 3.577, 9.883], [2.183, 1.842, 8.309], [8.112, 10.235, 7.971], [0.698, 2.908, 6.388], [6.232, 8.865, 9.216], [9.8, 2.844, 7.235], [9.073, 5.126, 10.373], [1.054, 2.079, 9.447], [5.594, 0.103, 7.502], [1.603, 3.569, 10.019], [6.386, 1.18, 12.797], [1.512, 9.627, 7.977], [6.274, 8.151, 10.661], [10.091, 1.973, 8.572], [9.036, 6.709, 9.998], [4.328, 3.967, 9.739], [7.318, 10.379, 5.516], [6.548, 0.79, 10.026], [2.979, 4.251, 10.545], [6.318, 9.331, 11.772], [7.854, 5.862, 6.231], [1.434, 7.113, 6.214], [0.1, 8.705, 13.099], [2.857, 8.417, 9.906], [1.994, 0.681, 5.948], [9.397, 4.352, 7.602], [0.638, 7.424, 12.252], [0.343, 10.129, 13.799], [9.845, 2.306, 12.788], [0.378, 6.023, 13.077], [4.918, 7.279, 11.059], [5.011, 2.874, 6.313], [5.503, 6.865, 6.013], [4.252, 7.87, 6.02], [7.644, 7.265, 10.643], [2.274, 7.614, 12.212], [1.141, 1.109, 10.708], [9.069, 6.907, 8.326], [4.816, 9.271, 5.305], [10.322, 7.358, 10.819], [2.769, 5.825, 10.523], [8.069, 4.02, 11.006], [2.5, 8.381, 8.369], [2.096, 2.129, 6.704], [8.59, 2.023, 6.506], [3.291, 7.298, 10.971], [5.71, 4.23, 5.732], [5.738, 3.947, 8.996], [9.694, 6.065, 16.394], [0.305, 4.909, 16.004], [5.847, 0.388, 11.485], [0.896, 2.844, 12.805], [1.685, 7.072, 7.833], [0.053, 6.23, 6.095], [9.991, 10.393, 6.222], [1.025, 9.971, 6.447], [7.193, 4.574, 12.228], [6.66, 10.376, 8.683], [6.28, 5.552, 6.519], [3.852, 8.416, 7.487], [5.303, 1.534, 5.431], [3.381, 3.003, 6.279], [5.571, 2.79, 7.858], [1.128, 8.597, 5.619], [0.017, 10.133, 15.405], [5.718, 0.02, 5.878], [2.946, 6.941, 5.528], [4.334, 2.569, 19.695], [8.065, 9.266, 18.49], [6.216, 9.275, 21.875], [6.225, 10.17, 18.222], [2.454, 9.336, 15.982], [6.213, 4.028, 21.877], [3.254, 2.81, 17.119], [7.966, 3.702, 23.688], [7.966, 8.954, 23.688], [4.464, 5.142, 22.17], [2.752, 5.101, 18.054], [7.192, 7.61, 17.692], [9.824, 1.451, 19.477], [9.714, 9.276, 21.872], [0.972, 1.26, 23.635], [7.964, 10.391, 22.162], [1.398, 3.618, 17.38], [2.694, 1.244, 19.571], [7.901, 3.912, 18.431], [9.718, 1.302, 21.681], [4.466, 1.26, 23.635], [2.712, 4.029, 21.877], [8.305, 5.836, 15.54], [2.467, 0.309, 17.824], [4.466, 10.39, 22.163], [4.391, 0.097, 20.014], [0.963, 3.7, 23.695], [10.01, 8.323, 18.69], [9.503, 2.878, 17.657], [6.215, 6.552, 21.686], [2.714, 7.806, 23.267], [7.918, 5.315, 19.989], [2.714, 2.553, 23.262], [4.528, 3.925, 18.306], [9.715, 2.556, 23.263], [8.102, 2.599, 19.847], [0.791, 9.062, 17.145], [0.96, 8.953, 23.689], [0.965, 5.141, 22.17], [9.584, 6.686, 19.648], [9.35, 3.22, 14.124], [2.717, 1.306, 21.675], [8.046, 0.149, 20.007], [2.815, 6.581, 19.456], [4.46, 3.7, 23.691], [6.252, 6.746, 19.471], [4.099, 9.167, 17.496], [9.718, 4.025, 21.876], [7.958, 1.263, 23.632], [0.932, 5.851, 19.983], [0.971, 6.513, 23.639], [0.964, 10.392, 22.162], [2.25, 8.09, 18.258], [2.719, 6.556, 21.683], [2.713, 9.28, 21.88], [9.714, 6.552, 21.685], [7.967, 6.512, 23.641], [9.325, 5.578, 17.919], [6.134, 1.223, 19.516], [6.213, 1.303, 21.676], [4.466, 8.95, 23.688], [6.216, 7.804, 23.267], [0.926, 0.255, 20.094], [6.157, 5.239, 17.886], [9.715, 7.808, 23.264], [5.649, 5.527, 14.441], [4.53, 5.342, 19.97], [6.213, 2.555, 23.26], [7.967, 5.142, 22.168], [4.465, 6.509, 23.645], [4.597, 7.799, 19.133], [1.131, 2.647, 19.119], [6.232, 6.602, 16.114], [7.85, 7.934, 20.035], [6.269, 2.705, 18.04], [4.722, 7.888, 16.259], [6.0, 1.146, 14.776], [3.834, 1.982, 14.188], [10.377, 7.493, 16.244], [4.258, 0.542, 11.364], [3.367, 3.695, 12.058], [2.737, 0.867, 15.67], [9.556, 1.462, 16.024], [7.554, 4.427, 14.178], [1.851, 0.25, 13.714], [2.761, 4.624, 14.709], [7.694, 0.857, 15.617], [1.058, 2.288, 15.847], [4.65, 0.272, 16.079], [4.394, 3.965, 13.881], [9.688, 0.144, 17.849], [2.63, 1.435, 12.136], [0.92, 4.433, 14.08], [6.077, 3.124, 14.927]]}, "structure_after_r2SCAN": {"cell_angstrom": [10.5, 10.5, 29.0], "elements": "O Si O Si O O O O O O Si O Si O O O O Si O Si O O O Si O O Si O O O O Si Si Si O O Si O Si O O O O O O O Si Si Si O Si O Si Si O Si O O O O Si O Si Si O O O O O O Si O O Hf O O O O O O O Hf O O Hf O O Hf Hf Hf Hf O O O O O Hf O O O O O Hf O Hf Hf Hf O Hf O Hf Hf O O O Hf O Hf Hf O O O O Hf O O O O O O Hf O O Hf O O Hf O O Hf Hf O O O In O O O Zr O O O O Zr In In O O O O O Zr O In Zr O", "tags": "1000110001011011010110111001100111110001110011100010011110000100000001001121121222111222111222112121122121211221121121122122122221122211211222111111111111111111111111", "positions_angstrom": [[9.631, 0.689, 12.996], [8.499, 0.38, 6.528], [6.005, 5.307, 8.12], [9.253, 5.872, 7.063], [8.914, 2.759, 11.421], [7.006, 3.571, 9.86], [2.183, 1.842, 8.309], [8.112, 10.235, 7.971], [0.698, 2.908, 6.388], [6.222, 8.867, 9.214], [9.8, 2.844, 7.235], [9.081, 5.144, 10.332], [1.04, 2.092, 9.422], [5.594, 0.103, 7.502], [1.572, 3.601, 9.95], [6.236, 1.174, 12.815], [1.512, 9.627, 7.977], [6.254, 8.15, 10.654], [10.091, 1.973, 8.572], [9.028, 6.729, 9.984], [4.336, 3.98, 9.764], [7.318, 10.379, 5.516], [6.529, 0.783, 10.036], [2.937, 4.278, 10.489], [6.276, 9.328, 11.773], [7.854, 5.862, 6.231], [1.434, 7.113, 6.214], [0.018, 8.672, 13.099], [2.842, 8.441, 9.909], [1.994, 0.681, 5.948], [9.397, 4.352, 7.602], [0.595, 7.405, 12.244], [0.193, 10.147, 13.69], [9.698, 2.275, 12.716], [0.32, 6.003, 13.049], [4.89, 7.285, 11.054], [5.011, 2.874, 6.313], [5.503, 6.865, 6.013], [4.252, 7.87, 6.02], [7.63, 7.275, 10.636], [2.234, 7.603, 12.207], [1.11, 1.132, 10.688], [9.069, 6.907, 8.326], [4.816, 9.271, 5.305], [10.308, 7.38, 10.802], [2.743, 5.863, 10.473], [8.057, 4.066, 10.955], [2.5, 8.381, 8.369], [2.096, 2.129, 6.704], [8.59, 2.023, 6.506], [3.26, 7.309, 10.964], [5.71, 4.23, 5.732], [5.738, 3.947, 8.996], [9.409, 6.21, 16.239], [0.037, 5.067, 15.881], [5.785, 0.376, 11.468], [0.728, 2.836, 12.788], [1.685, 7.072, 7.833], [0.053, 6.23, 6.095], [9.991, 10.393, 6.222], [1.025, 9.971, 6.447], [7.202, 4.674, 12.159], [6.66, 10.376, 8.683], [6.28, 5.552, 6.519], [3.852, 8.416, 7.487], [5.303, 1.534, 5.431], [3.381, 3.003, 6.279], [5.571, 2.79, 7.858], [1.128, 8.597, 5.619], [-0.126, 10.33, 15.298], [5.718, 0.02, 5.878], [2.946, 6.941, 5.528], [4.03, 2.714, 19.668], [7.707, 9.407, 18.289], [5.818, 9.412, 21.674], [5.852, 10.236, 18.084], [2.196, 9.373, 15.88], [5.816, 4.165, 21.676], [2.777, 2.742, 17.374], [7.568, 3.839, 23.487], [7.568, 9.09, 23.487], [4.066, 5.279, 21.969], [2.381, 5.194, 17.9], [6.93, 7.683, 17.522], [9.448, 1.577, 19.322], [9.317, 9.413, 21.671], [0.574, 1.397, 23.434], [7.566, 10.528, 21.961], [0.973, 3.75, 17.337], [2.31, 1.435, 19.316], [7.532, 4.032, 18.232], [9.32, 1.438, 21.48], [4.068, 1.397, 23.434], [2.314, 4.166, 21.676], [8.042, 5.922, 15.372], [1.831, 0.4, 17.643], [4.068, 10.527, 21.962], [3.95, 0.225, 19.75], [0.565, 3.837, 23.494], [9.678, 8.484, 18.583], [9.152, 3.02, 17.446], [5.817, 6.689, 21.484], [2.316, 7.943, 23.066], [7.534, 5.444, 19.785], [2.316, 2.69, 23.061], [4.16, 4.026, 18.242], [9.317, 2.692, 23.062], [7.729, 2.749, 19.653], [0.471, 9.238, 17.097], [0.563, 9.09, 23.488], [0.567, 5.277, 21.969], [9.205, 6.826, 19.456], [9.1, 3.092, 14.08], [2.32, 1.443, 21.474], [7.661, 0.285, 19.816], [2.437, 6.684, 19.292], [4.063, 3.837, 23.49], [5.911, 6.872, 19.282], [3.778, 9.223, 17.336], [9.32, 4.162, 21.675], [7.56, 1.4, 23.431], [0.544, 5.961, 19.79], [0.573, 6.649, 23.438], [0.566, 10.529, 21.961], [1.909, 8.202, 18.141], [2.322, 6.693, 21.482], [2.316, 9.417, 21.679], [9.317, 6.689, 21.484], [7.569, 6.649, 23.44], [9.008, 5.686, 17.751], [5.743, 1.332, 19.334], [5.815, 1.439, 21.475], [4.068, 9.086, 23.487], [5.818, 7.941, 23.066], [0.556, 0.396, 19.908], [5.786, 5.344, 17.702], [9.317, 7.945, 23.063], [5.44, 5.543, 14.302], [4.157, 5.464, 19.8], [5.815, 2.692, 23.059], [7.569, 5.279, 21.967], [4.067, 6.646, 23.444], [4.242, 7.884, 18.962], [0.657, 2.834, 19.088], [5.99, 6.698, 15.926], [7.474, 8.084, 19.858], [5.875, 2.807, 17.88], [4.523, 8.031, 16.095], [5.716, 1.148, 14.762], [3.604, 2.007, 14.129], [10.023, 7.666, 16.13], [4.197, 0.52, 11.317], [3.234, 3.728, 12.026], [2.362, 0.909, 15.575], [9.227, 1.574, 15.843], [7.36, 4.416, 14.101], [1.695, 0.263, 13.599], [2.604, 4.604, 14.776], [7.39, 0.743, 15.614], [0.791, 2.498, 15.711], [4.27, 0.42, 16.088], [4.199, 3.999, 13.845], [9.321, 0.284, 17.687], [2.584, 1.455, 12.09], [0.792, 4.389, 14.076], [5.884, 3.132, 14.879]]}, "run_times": ["melt and quench of 2 cells with the learned potential PET-MAD, 64 runs (166 atoms): 2,356 to 4,833 s each on 4 vCPUs (AMD EPYC, Intel Xeon).", "r²SCAN relaxation, 128 runs (166 atoms): 92 to 1,070 s each on 16 vCPUs (AMD EPYC, Intel Xeon).", "HSE06 single point, 4 runs (166 atoms): 469 to 972 s each on 16 vCPUs (AMD EPYC, Intel Xeon)."]}